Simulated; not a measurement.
{"formula": "RbNp2F8", "space_group": "C2/m", "property": "orbital make-up of the electronic states", "method": {"name": "r²SCAN+U (U = 1 eV on Np), with Löwdin's projections of the states", "program": "dft", "known_error": "We haven't tested it with a U on an f shell, and without a U another choice of orbitals often changes a share by 10 to 60% of itself, and typically moves a centre by 0.1 eV, or by 0.3 for an early metal's d and 0.7 for a metal's p."}, "notes": ["The DFT code projects the states on free atoms' orbitals, made orthogonal by Löwdin's method, and our own script averages over energy, so counts and shares are approximate.", "A shell's centre is the mean energy of the middle 80% of its filled states, over all its element's atoms, and its marks are the means around their 10% and 90% points. Its count includes its share of the bonds, so a formally empty shell has one too.", "What a shell has below the lowest energy that is counted, as in the 2s bands of N, O and F, is left out, so its count can be short.", "Energies are from the valence-band top, and states are counted down to −12 eV, or −17 for Rb 4p. A shell may have gaps between its marks, so its centre is a mean and needn't be a level. Weight in a distant band can pull a mark far out, and the centre too.", "The U lowers the filled states of the shell that it acts on and raises the empty ones, so these figures depend on its size.", "In reality the 5f states of Np are much changed by spin–orbit coupling and by correlation, which are left out, so their figures are only a rough guide.", "The shares of the highest filled and the lowest empty state are means over any states that are degenerate with them. Those within 0.3 eV can differ, since a flatter band nearby can outweigh that state.", "The rest of the states lies in shells that aren't named, such as most elements' outer s, or in no orbital, as between the atoms. Most metals' empty p shells aren't projected on, so their neighbours' counts and shares take in part of that weight.", "The d shell of Np is wide enough to take in part of the neighbours' states, so its weight in the filled states can be too high.", "These states are calculated without spin–orbit coupling, which would split Rb 4p.", "The remaining notes are on the crystal's structure and ground state.", "The ground state's moments on neptunium are the spins alone, without the orbital moments that spin–orbit coupling brings. The real moments on neptunium, and their order, may be quite different, or they may vanish.", "r²SCAN+U can choose the wrong magnetic order, or give one to a crystal that really has none."], "caution": "The crystal's structure or ground state is in some doubt; see the notes after the results.", "values": {"filled_shells": {"Rb 4p": {"electrons_per_atom": 6.0, "centre_eV": -10.28, "lower_mark_eV": -10.3, "upper_mark_eV": -9.9}, "Np 6d": {"electrons_per_atom": 1.0, "centre_eV": -6.34, "lower_mark_eV": -6.9, "upper_mark_eV": -5.3}, "Np 5f": {"electrons_per_atom": 3.8, "centre_eV": -1.36, "lower_mark_eV": -4.5, "upper_mark_eV": -0.4}, "F 2p": {"electrons_per_atom": 5.5, "centre_eV": -5.41, "lower_mark_eV": -6.6, "upper_mark_eV": -4.5}}, "shares_within_0.3_eV_of_the_valence_band_top_percent": {"Np 5f": 95, "F 2p": 4, "Np 6d": 1, "the rest": 1}, "shares_within_0.3_eV_of_the_conduction_band_bottom_percent": {"Np 5f": 93, "F 2p": 5, "Np 6d": 1, "the rest": 1}, "shares_of_the_highest_filled_state_percent": {"Np 5f": 95, "F 2p": 4, "Np 6d": 1, "the rest": 1}, "shares_of_the_lowest_empty_state_percent": {"Np 5f": 94, "F 2p": 5, "Np 6d": 1, "the rest": 1}}, "structure": {"cell": {"a": 7.193, "b": 11.012, "c": 4.457, "beta": 99.35}, "sites": [["Rb", "2a", 0, 0, 0], ["Np", "4h", 0, 0.3236, 0.5], ["F", "4g", 0, 0.2632, 0], ["F", "4i", 0.3991, 0, 0.2338], ["F", "8j", 0.1908, 0.146, 0.5704]], "relaxed_in": "r²SCAN+U (U = 1 eV on Np)", "starting_structure": "a calculated one from the Alexandria database"}, "ground_state": {"method": "r²SCAN+U", "program": "dft", "energy_above_hull_meV_per_atom": 10, "magnetic_order": "antiferromagnetic", "kind_of_order_is_decided_in_this_method": false}, "notes_on_the_results": {"notes": ["The highest energy at which Rb 4p holds most of the states is −10.14 eV, and the next band begins 3.15 eV above that.", "The remaining notes are on the crystal's structure and ground state.", "The magnetic order is undecided, since the lowest states are too close to rank with confidence.", "An order of the f orbitals strains the crystal by up to 0.9% and shifts atoms by up to 0.07 Å, which is averaged out in the structure that is given.", "The electrons with a U may settle in several states, and this is the lowest that a search found in this cell."]}, "run_times": {"this_property": ["r²SCAN+U single point with density of states (22 atoms, 180 k-points, 720-point k-mesh for the density of states, spin-polarised): 3.8 min on 16 vCPUs (Intel Xeon)."]}}